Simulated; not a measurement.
{"formula": "La8IrPt3Te4", "space_group": "R-3m", "property": "electric field gradients and quadrupole couplings", "method": {"name": "r²SCAN+rVV10", "program": "dft", "known_error": "These runs use's own PAW data, which differ from the ground state's."}, "notes": ["The gradients are for atoms at rest. Vzz is the tensor's principal value of largest size. A coupling is the size of eQVzz/h, for the isotope's tabulated quadrupole moment Q (Stone, IAEA, INDC(NDS)-0833, 2021). A site's number counts its element's sites in the structure's order.", "Spin–orbit coupling is left out, which can move the gradients at and beside Ir, Pt and Te. In our tests it moved some heavy elements' by next to nothing, and Bi's in Bi₂Se₃ by over half.", "We haven't compared a gradient at Pt with measurement, so the known error doesn't cover it."], "caution": "Some of these results are doubtful; see the notes after them.", "structure": {"cell": {"a": 8.571, "c": 23.062}, "sites": [["La", "6c", 0, 0, 0.262], ["La", "18h", 0.1632, 0.8368, 0.0709], ["Ir", "3a", 0, 0, 0], ["Pt", "9e", 0.5, 0, 0], ["Te", "3b", 0, 0, 0.5], ["Te", "9d", 0.5, 0, 0.5]], "relaxed_in": "r²SCAN+rVV10", "starting_structure": "a calculated one from the Alexandria database"}, "values": {"sites": {"La1": {"Vzz_1e21_V_per_m2": -6.44, "asymmetry": 0.0, "isotope": "139La", "quadrupole_coupling_size_MHz": 32.1, "highest_NQR_line_MHz": 6.87}, "La2": {"Vzz_1e21_V_per_m2": -6.06, "asymmetry": 0.03, "isotope": "139La", "quadrupole_coupling_size_MHz": 30.2, "highest_NQR_line_MHz": 6.47}, "Ir": {"Vzz_1e21_V_per_m2": -4.59, "asymmetry": 0.0, "Vzz_axis": "along c", "isotope": "191Ir", "quadrupole_coupling_size_MHz": 90.5, "highest_NQR_line_MHz": 45.2}, "Pt": {"Vzz_1e21_V_per_m2": -4.72, "asymmetry": 0.62}, "Te1": {"Vzz_1e21_V_per_m2": 4.48, "asymmetry": 0.0}, "Te2": {"Vzz_1e21_V_per_m2": 4.87, "asymmetry": 0.44}}}, "ground_state": {"method": "r²SCAN+rVV10", "program": "dft", "energy_above_hull_meV_per_atom": 37, "magnetic_order": "none"}, "notes_on_the_results": {"notes": ["At Ir, a coarser mesh of k-points changes the gradient by 15%.", "By Löwdin's projections in the DFT code, Ir's d orbitals hold 8.16 electrons, and dxy + dx²−y² − (dxz + dyz)/2 − dz² is −0.01, with z along the axis of Vzz. These counts move charge from anions to cations, so they compare only between sites with like neighbours, and to about 0.03 electron. A positive imbalance makes Vzz more positive, but uneven p orbitals, which aren't counted, often outweigh it.", "The gradient at Pt is what is left of large parts that cancel.", "The gradient at Ir is less sure than the known error says.", "At La1, La2, Pt, Te1 and Te2, a coarser mesh of k-points may change the gradient by up to a quarter, or by 0.04 × 10²¹ V/m² where it is small."]}, "run_times": {"this_property": ["r²SCAN+rVV10 single point with electric field gradients (16 atoms, 432 k-points): 2.0 min on 4 vCPUs (Intel Xeon).", "r²SCAN+rVV10 single point with electric field gradients on a coarser k-mesh as a check (16 atoms, 6×6×6 k-mesh): 52 s on 4 vCPUs (Intel Xeon).", "r²SCAN+rVV10 single point (16 atoms, 448 k-points): 1.9 min on 16 vCPUs (Intel Xeon).", "Together these used 42 vCPU-minutes."]}}